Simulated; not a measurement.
{"formula": "Sc2FeAl3", "space_group": "P6_3/mmc", "property": "orbital make-up of the electronic states", "method": {"name": "r²SCAN, with Löwdin's projections of the states", "program": "our DFT code", "known_error": "In our tests on 61 crystals, our DFT code and VASP agreed within 0.05 eV on a centre and 1 point on a share nine times in ten, but another choice of orbitals often changes a share by 10 to 60% of itself, and typically moves a centre by 0.1 eV, or by 0.3 for an early metal's d and 0.7 for a metal's p."}, "notes": ["Our DFT code projects the states on free atoms' orbitals, made orthogonal by Löwdin's method, and our own script averages over energy, so counts and shares are approximate.", "A shell's centre is the mean energy of the middle 80% of its filled states, over all its element's atoms, and its marks are the means around their 10% and 90% points. Its count includes its share of the bonds, so a formally empty shell has one too.", "Energies are from the Fermi level, and states are counted down to −12 eV, or −17 for Sc 3d and Al 3p. A shell may have gaps between its marks, so its centre is a mean and needn't be a level. Weight in a distant band can pull a mark far out, and the centre too.", "Densities of states are of both spins, and are converged to about 5%, except beside narrow peaks and in dips. Those at the Fermi level are averaged over about 0.1 eV, so beside a steep edge they take in its tail.", "The rest of the states lies in shells that aren't named, such as most elements' outer s, or in no orbital, as between the atoms. Most metals' empty p shells aren't projected on, so their neighbours' counts and shares take in part of that weight.", "The d shell of Sc is wide enough to take in part of the neighbours' states, so its weight in the filled states and at the Fermi level can be too high.", "The remaining notes are on the crystal's structure and ground state.", "r²SCAN can give a metal moments that are too large, or that the real one lacks, and can choose the wrong order."], "caution": "The crystal's structure or ground state is in some doubt; see the notes after the results.", "values": {"filled_shells": {"Sc 3d": {"electrons_per_atom": 1.8, "centre_eV": -1.59, "lower_mark_eV": -4.5, "upper_mark_eV": -0.2}, "Fe 3d": {"electrons_per_atom": 6.7, "centre_eV": -2.48, "lower_mark_eV": -3.8, "upper_mark_eV": -0.7}, "Al 3p": {"electrons_per_atom": 2.6, "centre_eV": -3.12, "lower_mark_eV": -6.8, "upper_mark_eV": -0.8}}, "states_at_the_fermi_level_per_eV_per_atom": 0.69, "mean_states_per_eV_per_atom_in_ranges_from_the_fermi_level": {"−1.5 to 0 eV": 0.71, "−0.3 to 0 eV": 0.65, "0 to 0.3 eV": 0.8, "0 to 1.5 eV": 0.79}, "shares_at_the_fermi_level_percent": {"Sc 3d": 47, "Fe 3d": 26, "Al 3p": 14, "the rest": 13}, "states_at_the_fermi_level_per_eV_per_atom_of_its_element": {"Sc 3d": 0.98, "Fe 3d": 1.1, "Al 3p": 0.19}}, "structure": {"cell": {"a": 5.311, "c": 8.407}, "sites": [["Sc", "4f", "1/3", "2/3", 0.0575], ["Fe", "2a", 0, 0, 0], ["Al", "6h", 0.8341, 0.6682, 0.25]], "relaxed_in": "r²SCAN", "starting_structure": "a calculated one from the Open Quantum Materials Database"}, "ground_state": {"method": "r²SCAN", "program": "our DFT code", "energy_above_hull_meV_per_atom": 0, "magnetic_order": "antiferromagnetic"}, "notes_on_the_results": {"notes": ["Within 1.5 eV of the Fermi level the density of states, per eV and atom and averaged over about 0.1 eV, is highest (1.14) at +1.05 eV. It stays above half of that from −0.47 to +1.33 eV. Within 1.5 eV of the Fermi level it is lowest (0.48) at the upper end of that range.", "The remaining notes are on the crystal's structure and ground state.", "In its magnetic order, a distortion strains the crystal by up to 0.2% and shifts atoms by up to 0.01 Å, which is averaged out in the structure that is given."]}, "run_times": {"this_property": ["Our DFT code, r²SCAN single point with density of states (24 atoms, 140 k-points, 728-point k-mesh for the density of states, spin-polarised): 86 s on 16 vCPUs (AMD EPYC)."]}}